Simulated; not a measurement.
{"material": "RhSi on O-terminated diamond(110)", "family": "contacts to diamond", "design": {"semiconductor": "diamond", "face": "(110)", "contact": "RhSi", "termination": "O"}, "name": "RhSi on O-terminated diamond(110)", "semiconductor": "diamond", "semiconductor_face": "(110)", "contact": "RhSi", "contact_structure": "FeSi type", "contact_space_group": "P2_13", "spin": "none, so any magnetic order is left out", "terminating_element": "O", "segregated_element": null, "method": "Periodic cells of alternating semiconductor and contact, each with two interfaces and its own orientation of the contact, which takes the strain. The learned potential PET-MAD chose each cell's endings and arrangement. Our DFT code then relaxed all but the semiconductor's middle in r²SCAN (PAW, 480 eV). A barrier joins r²SCAN's Fermi level to the bulk's HSE06 band edges through the electrostatic potential in that middle, with spin–orbit coupling in the valence edge. It and the interface energy are means of the cell's two interfaces. The interface energy is against the bulk semiconductor and the strained contact, whose strain energy is the learned potential's, at the chemical potentials given, which are in the middle of any range that is left free, and against the pure element for any added atoms. That with no reservoir has each cell at the potentials that favour it least, of those that the two crystals allow. A relaxation has settled once its forces are under 0.12 eV/Å and the next step promises under 0.03 eV, or once they are under 0.35 eV/Å and two steps have gained under 0.03 eV.", "check_against_measurements": {"summary": "This method failed its comparison with measurements on such contacts. Against published hole barriers of 38 contacts on bare or terminated diamond, it was 0.62 eV off (root mean square), and 0.31 eV too high on average. The difference between two contacts or terminations was 0.66 eV off, which ties with the 0.67 eV of predicting none. Compounds and interface energies are unchecked. That comparison came before terminated faces were made to keep their order, and a rerun of most of those cases was no better. The calculated gap is 5.30 eV, against a measured 5.47 (as quoted by Baumann and Nemanich, Journal of Applied Physics 83, 2072, 1998). So these values are this method's, and aren't known to be a real contact's.", "properties": {}}, "notes": ["with one cell, the barrier is that of the arrangement found, and another search could give a different one", "the interface energy includes the added atoms' binding, against their own gas or crystal, so it can be negative", "every interface is clean and at 0 K; the search lets the outer 3 to 4 Å of each crystal mix, which for a reactive metal can take up most or all of the contact, as that may be only 11 Å thick", "the search is short and can miss the lowest arrangement, and the barriers have no image lowering or band bending", "the k-mesh is shifted to leave out the zone's centre, so states at a band's very edge aren't sampled; a negative barrier means that the Fermi level lies in the band, and its size is rough", "VASP supplied the band edges' small steps from the k-mesh to the true extrema, and the spin–orbit shift", "each face has one terminating atom for each of its outer atoms, and the search favoured arrangements that keep that layer on it under the contact"], "caution": "Some of these results are doubtful; see the notes after them.", "electron_barrier_eV": 2.9, "hole_barrier_eV": 2.4, "hse06_band_gap_eV": 5.3, "interface_energy_J_per_m2": -2.42, "interface_energy_with_no_reservoir_J_per_m2": -1.94, "values_are": "means over the cells", "cells_without_a_result": 0, "barrier_standard_error_eV": 0.52, "barrier_standard_error_is": "from the 0.52 eV by which such a contact's cells usually scatter", "chemical_potentials_against_the_elements_eV": {"C": 0.0, "Rh": -0.81, "Si": -0.81}, "cells": [{"contact_face": "(110)", "contact_strains_percent": [-6.9, -6.9], "area_angstrom2": 26.9, "formula": "C84O12Rh13Si15", "electron_barrier_eV": 2.9, "hole_barrier_eV": 2.4, "interface_energy_J_per_m2": -2.42, "rough_electron_barriers_at_the_semiconductors_upper_and_lower_faces_from_the_field_in_its_middle_eV": [2.75, 3.05], "k_mesh": [6, 4, 1], "largest_force_eV_per_angstrom": 0.344, "relaxation_settled": true, "thickest_mixed_layer_angstrom": 0.0, "contact_atoms": 28, "contact_atoms_over_3.6_angstrom_from_the_semiconductors": 23, "structure_from_the_learned_potential": {"lattice_angstrom": [[2.518, 3.561, 0.0], [-5.035, 3.561, 0.0], [0.197, 0.244, 35.253]], "species": ["Rh", "Si", "Rh", "Rh", "Rh", "Si", "O", "Si", "Si", "O", "O", "O", "O", "O", "C", "C", "C", "C", "C", "C", "C", "C", "C", "C", "C", "C", "C", "C", "C", "C", "C", "C", "C", "C", "C", "C", "C", "C", "C", "C", "C", "C", "C", "C", "C", "C", "C", "C", "C", "C", "C", "C", "C", "C", "C", "C", "C", "C", "C", "C", "C", "C", "C", "C", "C", "C", "C", "C", "C", "C", "C", "C", "C", "C", "C", "C", "C", "C", "C", "C", "C", "C", "C", "C", "C", "C", "C", "C", "C", "C", "C", "C", "C", "C", "C", "C", "C", "C", "O", "O", "O", "O", "O", "Si", "O", "Rh", "Si", "Si", "Si", "Rh", "Rh", "Rh", "Rh", "Si", "Si", "Si", "Si", "Rh", "Rh", "Rh", "Rh", "Si", "Si", "Si"], "cartesian_positions_angstrom": [[0.194, 4.423, -14.081], [-2.132, 4.439, -13.759], [-3.879, 2.988, -13.157], [1.178, 2.211, -12.777], [-1.347, 2.755, -12.324], [-2.513, 7.179, -11.125], [-1.305, 1.084, -10.9], [-0.082, 3.669, -10.709], [-2.473, 3.715, -10.652], [-3.76, 4.706, -10.808], [-1.275, 4.657, -9.815], [-2.53, 6.592, -9.514], [-2.582, 2.823, -9.274], [0.1, 2.784, -9.325], [0.004, 0.253, -8.407], [-3.774, 4.424, -8.048], [-2.545, 3.605, -8.155], [-1.249, 4.388, -8.233], [0.051, 3.574, -8.188], [1.272, 4.403, -8.035], [-3.781, 5.371, -6.949], [-1.264, 5.382, -7.019], [-2.516, 6.211, -6.891], [-1.253, 1.793, -6.934], [-2.521, 2.676, -6.918], [-0.002, 2.674, -6.91], [-2.514, 7.126, -5.674], [-3.774, 4.461, -5.638], [-1.271, 4.452, -5.691], [-2.524, 3.56, -5.664], [-0.007, 3.571, -5.67], [-1.26, 0.895, -5.647], [-1.265, 5.348, -4.418], [-2.519, 2.669, -4.405], [-3.78, 5.353, -4.394], [-1.256, 1.784, -4.398], [-2.519, 6.232, -4.405], [-0.005, 2.679, -4.404], [-2.518, 3.561, -3.147], [-1.259, 4.451, -3.147], [-2.518, 7.121, -3.147], [-3.777, 4.451, -3.147], [0.0, 3.561, -3.147], [-1.259, 0.89, -3.147], [-1.259, 5.341, -1.888], [-2.518, 2.67, -1.888], [-3.777, 5.341, -1.888], [-2.518, 6.231, -1.888], [-1.259, 1.78, -1.888], [0.0, 2.67, -1.888], [-2.518, 3.561, -0.629], [-1.259, 4.451, -0.629], [-2.518, 7.121, -0.629], [-3.777, 4.451, -0.629], [0.0, 3.561, -0.629], [1.259, 4.451, -0.629], [-1.259, 5.341, 0.629], [-2.518, 2.67, 0.629], [-3.777, 5.341, 0.629], [-2.518, 6.231, 0.629], [-1.259, 1.78, 0.629], [0.0, 2.67, 0.629], [-2.518, 3.561, 1.888], [-1.259, 4.451, 1.888], [-2.518, 7.121, 1.888], [-3.777, 4.451, 1.888], [0.0, 3.561, 1.888], [1.259, 4.451, 1.888], [-1.259, 5.341, 3.147], [-2.518, 2.67, 3.147], [-3.777, 5.341, 3.147], [-2.518, 6.231, 3.147], [-1.259, 1.78, 3.147], [0.0, 2.67, 3.147], [-1.265, 0.888, 4.397], [-0.004, -0.003, 4.402], [-2.524, 3.57, 4.402], [-1.259, 4.442, 4.399], [0.0, 3.559, 4.402], [-3.782, 4.447, 4.41], [-1.274, 1.788, 5.649], [-1.256, 5.327, 5.647], [-2.507, 6.221, 5.662], [-2.524, 2.69, 5.665], [1.267, 1.776, 5.677], [-0.002, 2.657, 5.655], [-1.254, 0.862, 6.85], [0.002, 0.021, 6.87], [-0.009, 3.539, 6.902], [-1.2, 4.483, 6.955], [-2.57, 3.55, 6.954], [-3.77, 4.469, 6.978], [-1.039, 1.49, 8.196], [-0.785, 5.642, 8.044], [-0.046, 2.634, 8.184], [-2.763, 6.518, 8.214], [1.266, 1.856, 8.317], [-2.214, 1.857, 8.893], [-1.685, 6.072, 8.866], [-0.599, 0.459, 9.015], [-0.329, 3.477, 9.269], [-3.519, 4.822, 9.502], [-2.204, 2.2, 10.116], [-0.739, 2.872, 10.775], [-1.36, 4.11, 11.586], [-4.092, 5.128, 11.509], [-0.411, -0.149, 12.521], [0.111, 2.108, 13.638], [-1.606, 4.583, 13.179], [-1.889, 0.864, 14.156], [-3.502, 3.289, 13.938], [1.767, 2.169, 15.42], [-1.144, 2.98, 15.902], [-0.103, 0.788, 16.029], [-3.302, 1.871, 15.918], [-2.762, 4.163, 17.176], [0.672, 2.843, 17.568], [-4.515, 2.787, 17.848], [-0.923, 1.356, 18.427], [-0.992, 4.026, 18.705], [-3.494, 4.783, 19.626], [-2.725, 2.562, 19.489], [-0.276, -0.177, 20.34], [-0.27, 2.48, 20.62]]}, "structure_relaxed_in_r2scan": {"lattice_angstrom": [[2.518, 3.561, 0.0], [-5.035, 3.561, 0.0], [0.156, 0.277, 35.399]], "species": ["Rh", "Si", "Rh", "Rh", "Rh", "Si", "O", "Si", "Si", "O", "O", "O", "O", "O", "C", "C", "C", "C", "C", "C", "C", "C", "C", "C", "C", "C", "C", "C", "C", "C", "C", "C", "C", "C", "C", "C", "C", "C", "C", "C", "C", "C", "C", "C", "C", "C", "C", "C", "C", "C", "C", "C", "C", "C", "C", "C", "C", "C", "C", "C", "C", "C", "C", "C", "C", "C", "C", "C", "C", "C", "C", "C", "C", "C", "C", "C", "C", "C", "C", "C", "C", "C", "C", "C", "C", "C", "C", "C", "C", "C", "C", "C", "C", "C", "C", "C", "C", "C", "O", "O", "O", "O", "O", "Si", "O", "Rh", "Si", "Si", "Si", "Rh", "Rh", "Rh", "Rh", "Si", "Si", "Si", "Si", "Rh", "Rh", "Rh", "Rh", "Si", "Si", "Si"], "cartesian_positions_angstrom": [[0.136, 4.368, -14.059], [-2.175, 4.462, -13.723], [-3.928, 3.051, -13.2], [1.167, 2.26, -12.702], [-1.395, 2.703, -12.328], [-2.511, 7.155, -11.096], [-1.321, 1.052, -10.86], [-0.07, 3.579, -10.718], [-2.483, 3.656, -10.631], [-3.758, 4.675, -10.766], [-1.263, 4.594, -9.782], [-2.527, 6.541, -9.496], [-2.567, 2.764, -9.245], [0.094, 2.722, -9.298], [0.011, 0.162, -8.357], [-3.757, 4.391, -8.046], [-2.525, 3.57, -8.144], [-1.239, 4.372, -8.248], [0.043, 3.532, -8.179], [1.264, 4.37, -8.035], [-3.773, 5.343, -6.929], [-1.253, 5.37, -7.014], [-2.513, 6.246, -6.941], [-1.252, 1.761, -6.913], [-2.506, 2.658, -6.911], [0.003, 2.648, -6.907], [-2.505, 7.129, -5.673], [-3.765, 4.463, -5.643], [-1.265, 4.445, -5.694], [-2.522, 3.556, -5.661], [0.002, 3.56, -5.666], [-1.252, 0.886, -5.634], [-1.252, 5.345, -4.422], [-2.511, 2.671, -4.403], [-3.77, 5.341, -4.399], [-1.258, 1.78, -4.391], [-2.511, 6.225, -4.407], [0.001, 2.667, -4.404], [-2.518, 3.561, -3.147], [-1.259, 4.451, -3.147], [-2.518, 7.121, -3.147], [-3.777, 4.451, -3.147], [0.0, 3.561, -3.147], [-1.259, 0.89, -3.147], [-1.259, 5.341, -1.888], [-2.518, 2.67, -1.888], [-3.777, 5.341, -1.888], [-2.518, 6.231, -1.888], [-1.259, 1.78, -1.888], [0.0, 2.67, -1.888], [-2.518, 3.561, -0.629], [-1.259, 4.451, -0.629], [-2.518, 7.121, -0.629], [-3.777, 4.451, -0.629], [0.0, 3.561, -0.629], [1.259, 4.451, -0.629], [-1.259, 5.341, 0.629], [-2.518, 2.67, 0.629], [-3.777, 5.341, 0.629], [-2.518, 6.231, 0.629], [-1.259, 1.78, 0.629], [0.0, 2.67, 0.629], [-2.518, 3.561, 1.888], [-1.259, 4.451, 1.888], [-2.518, 7.121, 1.888], [-3.777, 4.451, 1.888], [0.0, 3.561, 1.888], [1.259, 4.451, 1.888], [-1.259, 5.341, 3.147], [-2.518, 2.67, 3.147], [-3.777, 5.341, 3.147], [-2.518, 6.231, 3.147], [-1.259, 1.78, 3.147], [0.0, 2.67, 3.147], [-1.262, 0.886, 4.402], [0.006, -0.002, 4.406], [-2.517, 3.565, 4.406], [-1.259, 4.448, 4.4], [-0.004, 3.558, 4.404], [-3.773, 4.451, 4.412], [-1.27, 1.78, 5.66], [-1.256, 5.331, 5.651], [-2.507, 6.218, 5.661], [-2.519, 2.68, 5.664], [1.267, 1.78, 5.681], [-0.007, 2.654, 5.659], [-1.261, 0.853, 6.867], [0.003, 0.013, 6.87], [-0.014, 3.526, 6.912], [-1.202, 4.481, 6.958], [-2.561, 3.555, 6.945], [-3.77, 4.46, 6.97], [-1.044, 1.486, 8.213], [-0.795, 5.608, 8.056], [-0.054, 2.633, 8.199], [-2.762, 6.507, 8.211], [1.26, 1.849, 8.32], [-2.224, 1.844, 8.919], [-1.681, 6.072, 8.873], [-0.61, 0.436, 9.018], [-0.367, 3.473, 9.273], [-3.506, 4.815, 9.49], [-2.217, 2.227, 10.119], [-0.745, 2.884, 10.818], [-1.381, 4.125, 11.606], [-4.156, 5.131, 11.522], [-0.454, -0.135, 12.539], [0.101, 2.088, 13.707], [-1.618, 4.556, 13.22], [-1.911, 0.847, 14.21], [-3.541, 3.289, 13.985], [1.741, 2.183, 15.512], [-1.174, 2.954, 15.949], [-0.141, 0.798, 16.117], [-3.343, 1.849, 15.962], [-2.787, 4.137, 17.22], [0.618, 2.854, 17.627], [-4.572, 2.778, 17.937], [-0.928, 1.36, 18.583], [-1.022, 4.032, 18.778], [-3.513, 4.756, 19.668], [-2.76, 2.539, 19.63], [-0.348, -0.192, 20.447], [-0.305, 2.42, 20.784]]}}], "notes_on_the_results": {"notes": ["in cell 1 some or most of the terminating atoms have left the carbon, so the face is no longer as it's named", "the search could add or remove atoms at the chemical potentials given, as if from a reservoir, and the interface energy includes what that gained; had the two crystals been their only source, with pure elements left over, the same cells would give −1.94 J/m², or less if those elements reacted in turn"]}, "run_times": ["structure search with the learned potential PET-MAD (124 atoms): 1,072 s on 16 vCPUs (AMD EPYC).", "r²SCAN relaxation in our DFT code (124 atoms): 204 s on 16 vCPUs (Intel Xeon).", "r²SCAN single point in our DFT code (124 atoms): 379 s on 16 vCPUs (Intel Xeon)."]}